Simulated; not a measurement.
{"formula": "CrSbO2F6", "space_group": "P-1", "property": "one free layer's structure and bands, and the energy to peel it off the crystal", "method": {"name": "r²SCAN+U+rVV10 (U = 1 eV on Cr), with HSE06 for the gap that is marked so", "program": "dft", "known_error": "Layers with moments or a Hubbard U are all but untested against measurement, and in our tests of r²SCAN+rVV10 on others its exfoliation energies lay within the wide scatter of measurements for three crystals and 35% under the one measurement for a fourth, the gaps of 11 monolayers were on average a fifth narrower than tunnelling spectra give on a substrate (which itself narrows them), and the ionisation energies of three dichalcogenides were within 0.15 eV of the usual values on a substrate, so that with the narrow gaps their affinities came out 0.4 to 0.6 eV too large, while wide-gap BN's ionisation energy was 1.5 eV too small. Those tests were all without HSE06."}, "notes": ["The gap is called direct or indirect in the zone of the layer's magnetic cell.", "Here k is in the reciprocal vectors of the layer's cell.", "The layer's gap and levels depend on the Hubbard U, and on the program: in our tests on three such layers, two programs' gaps differed by 0.03 to 0.5 eV.", "The layer's other figures leave out spin–orbit coupling.", "The free layer keeps the order of spins that it has within the crystal, and no other was tried.", "The shortest contact between the crystal's layers is F–F.", "The layer was relaxed with about 14 Å of vacuum between its images, keeping its symmetry, and wasn't tested for distortions or unstable vibrations. Its cell is converged to about 0.3% by its stress, with any steps made between relaxations in fixed cells.", "The space group and the ground state are the bulk crystal's, as are the sizes of the errors in the later notes, though their warnings about the method hold for the layer too.", "The remaining notes are on the crystal's structure and ground state.", "In our tests on five chlorides and bromides, the gap in r²SCAN with a U was up to 1.5 eV too narrow. We have tested no fluoride, whose gap may be several eV too narrow.", "r²SCAN+U+rVV10 can choose the wrong magnetic order, or give one to a crystal that really has none."], "caution": "Some of these results are doubtful; see the notes after them.", "values": {"exfoliation_energy_meV_per_Å2": 15.3, "exfoliation_energy_meV_per_atom": 38, "layer_band_gap_eV": 1.1, "layer_gap_is_direct": null, "layer_least_direct_gap_eV": 1.1, "layer_least_direct_gap_at": "Γ", "layer_band_gap_hse06_eV": 2.85, "layer_band_gap_with_spin_orbit_eV": 1.1, "layer_ionisation_energy_eV": 8.91, "layer_electron_affinity_eV": 7.8, "layer_magnetic_order": "antiferromagnetic", "layer_thickness_between_outermost_nuclei_Å": 4.36, "layer_strain_when_freed_percent": {"least": -0.8, "greatest": 0.8}, "layer_spacing_in_the_crystal_Å": 5.14, "shortest_contact_between_layers_Å": 2.73}, "structure": {"free_layer": {"layer_group_in_its_standard_setting": "p-1", "cell": {"a": 7.394, "b": 13.239, "gamma": 91.74}, "columns": ["element", "x", "y", "height_Å", "moment_within_its_sphere_μB"], "atoms": [["Cr", 0.2488, 0.3599, -0.551, -0.8], ["Cr", 0.2488, 0.8599, -0.551, 0.8], ["Cr", 0.7512, 0.1401, 0.551, 0.8], ["Cr", 0.7512, 0.6401, 0.551, -0.8], ["Sb", 0.7081, 0.3687, -0.794, 0.0], ["Sb", 0.7081, 0.8687, -0.794, 0.0], ["Sb", 0.2919, 0.1313, 0.794, 0.0], ["Sb", 0.2919, 0.6313, 0.794, 0.0], ["O", 0.2399, 0.2323, -0.63, 0.02], ["O", 0.2399, 0.7323, -0.63, -0.02], ["O", 0.4608, 0.3882, -0.042, 0.01], ["O", 0.4608, 0.8882, -0.042, -0.01], ["O", 0.5392, 0.1118, 0.042, -0.01], ["O", 0.5392, 0.6118, 0.042, 0.01], ["O", 0.7601, 0.2677, 0.63, -0.02], ["O", 0.7601, 0.7677, 0.63, 0.02], ["F", 0.2647, 0.3946, -2.179, 0.01], ["F", 0.2647, 0.8946, -2.179, -0.01], ["F", 0.6685, 0.4691, -2.05, 0.0], ["F", 0.6685, 0.9691, -2.05, 0.0], ["F", 0.6235, 0.2659, -1.938, 0.0], ["F", 0.6235, 0.7659, -1.938, 0.0], ["F", 0.9525, 0.3552, -1.371, 0.0], ["F", 0.9525, 0.8552, -1.371, 0.0], ["F", 0.8818, 0.125, -0.833, -0.01], ["F", 0.8818, 0.625, -0.833, 0.01], ["F", 0.2122, 0.0309, -0.48, 0.0], ["F", 0.2122, 0.5309, -0.48, 0.0], ["F", 0.7878, 0.4691, 0.48, 0.0], ["F", 0.7878, 0.9691, 0.48, 0.0], ["F", 0.1182, 0.375, 0.833, 0.01], ["F", 0.1182, 0.875, 0.833, -0.01], ["F", 0.0475, 0.1448, 1.371, 0.0], ["F", 0.0475, 0.6448, 1.371, 0.0], ["F", 0.3765, 0.2341, 1.938, 0.0], ["F", 0.3765, 0.7341, 1.938, 0.0], ["F", 0.3315, 0.0309, 2.05, 0.0], ["F", 0.3315, 0.5309, 2.05, 0.0], ["F", 0.7353, 0.1054, 2.179, -0.01], ["F", 0.7353, 0.6054, 2.179, 0.01]], "relaxed_in": "r²SCAN+U+rVV10 (U = 1 eV on Cr)"}, "bulk_crystal": {"cell": {"a": 5.655, "b": 6.655, "c": 7.168, "alpha": 87.35, "beta": 68.89, "gamma": 89.78}, "sites": [["Cr", "2i", 0.1749, 0.2182, 0.2169], ["Sb", "2i", 0.3908, 0.7561, 0.2576], ["O", "2i", 0.1538, 0.9646, 0.2217], ["O", "2i", 0.4576, 0.2745, 0.0381], ["F", "2i", 0.0178, 0.7084, 0.908], ["F", "2i", 0.1441, 0.559, 0.2579], ["F", "2i", 0.2218, 0.7774, 0.5394], ["F", "2i", 0.231, 0.2424, 0.4334], ["F", "2i", 0.3716, 0.0434, 0.755], ["F", "2i", 0.3998, 0.4466, 0.7076]], "relaxed_in": "r²SCAN+U+rVV10 (U = 1 eV on Cr)", "starting_structure": "a calculated one from the Open Quantum Materials Database"}}, "ground_state": {"method": "r²SCAN+U+rVV10", "program": "dft", "energy_above_hull_meV_per_atom": 134, "magnetic_order": "antiferromagnetic"}, "notes_on_the_results": {"notes": ["The layer's gap comes out indirect, with its valence top at k = (0.5, −0.5) and its conduction bottom at Γ, but by under 0.1 eV, too little for the method to settle.", "In HSE06, by the DFT code, at the same positions and without spin–orbit coupling, the layer's gap is 2.85 eV. The crystal's gap in HSE06 is 2.81 eV.", "In the DFT code's r²SCAN+U+rVV10, the layer's gap is 1.10 eV with spin–orbit coupling and 1.10 eV without. The run with the coupling was started with the spins along the layer's normal.", "The cell given is the layer's magnetic one, with 2 times the area of its chemical cell.", "Its electrons with a Hubbard U keep the orbitals that they fill in the crystal."]}, "run_times": {"this_property": ["r²SCAN+U+rVV10 single point, 12 runs (40 atoms, spin-polarised): from 21 s (36 k-points) to 60 s (6 k-points, cell with vacuum) on 16 vCPUs (AMD EPYC), summing to 6.4 min.", "r²SCAN+U+rVV10 relaxation in a fixed cell, 5 runs (40 atoms, 6 k-points, spin-polarised, cell with vacuum): from 64 s (5 steps) to 86 s (7 steps) on 16 vCPUs (AMD EPYC), summing to 6.1 min.", "r²SCAN+U+rVV10 single point with band energies, 5 runs (40 atoms, spin-polarised, cell with vacuum): from 53 s (4 k-points, bands at 11 k-points) to 4.2 min (6 k-points, bands at 44 k-points) on 16 vCPUs, summing to 12 min.", "HSE06 single point with band energies (40 atoms, 4 k-points, bands at 2 k-points, spin-polarised, cell with vacuum): 97 s on 32 vCPUs (AMD EPYC).", "HSE06 single point (40 atoms, 18 k-points, spin-polarised): 47 s on 32 vCPUs (AMD EPYC).", "r²SCAN+U+rVV10+SOC single point with band energies (40 atoms, 4 k-points, bands at 11 k-points, cell with vacuum): 2.1 min on 16 vCPUs (AMD EPYC).", "Together these used 8.3 vCPU-hours."]}}